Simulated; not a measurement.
{"formula": "SrGaSi", "space_group": "P6_3/mmc", "property": "optical response and colour of a metal", "method": {"name": "r²SCAN", "program": "dft", "known_error": "In our tests on 21 metals, its reflectance near 633 nm missed the measured one by 4 percentage points in the median, but by 19 to 28 in copper, TiN and AuAl₂, and in an earlier test by 38 in VN."}, "notes": ["The spectrum is that of independent particles, without local fields or spin–orbit coupling. The free electrons' damping isn't calculated, but taken as 0.1 eV. The transitions between bands are smeared by 0.1 eV, and their lifetimes, which would smooth peaks and dips, are left out.", "A reflectance is a flat surface's at normal incidence, and the colour is that of its mirror reflection in daylight. They and ε are means over polarisations. The film is free-standing and has that mean ε, and the sunlight is AM1.5G. The sphere is far smaller than the wavelength, and a value for a range is a mean over photon energy. The dip is the lowest clear local minimum from 390 to 750 nm, and its place is only rough.", "The lowest plasmon is taken as the first energy at which ε₁ rises through zero with an ε₂ under 2, or under 5 if that zero is sharp. The strongest peak of energy loss can lie far higher. Over 8 eV ε₁ often grazes zero, so the plasmon can be many eV wide, and another zero could have counted. Its energy hasn't been tested against measurement."], "structure": {"cell": {"a": 4.176, "c": 18.978}, "sites": [["Sr", "2a", 0, 0, 0], ["Sr", "2b", 0, 0, 0.25], ["Ga", "4f", "1/3", "2/3", 0.1288], ["Si", "4f", "1/3", "2/3", 0.6219]], "relaxed_in": "r²SCAN", "starting_structure": "a calculated one from the Alexandria database"}, "values": {"unscreened_plasma_energy_of_free_electrons_eV": 3.93, "least_unscreened_plasma_energy_over_polarisations_eV": 2.91, "polarisation_of_plasmon_and_onset": "across c", "lowest_plasmon_eV": 12.79, "interband_onset_eV": null, "reflectance_percent": {"450 nm": 45, "550 nm": 37, "633 nm": 31, "650 nm": 32}, "permittivity_at_633_nm": {"ε1": 9.5, "ε2": 7.7}, "dip_in_reflectance": {"wavelength_nm": 400, "reflectance_percent": 38}, "interband_ε2": {"0.5 eV": 2.2, "0.75 eV": 5.3, "1 eV": 19, "1.25 eV": 7.5, "1.5 eV": 3.7, "2 eV": 7.5, "3 eV": 12, "5 eV": 7.3}, "colour_CIELAB": {"L*": 67, "a*": -5, "b*": -9, "C*": 10}, "sunlight_absorbed_by_an_opaque_piece_percent": 57, "daylight_through_a_10_nm_film_percent": 36, "width_of_hyperbolic_range_eV": 0.12, "absorption_of_a_small_sphere_in_water_um2_per_um3": {"400 to 700 nm": 12, "700 to 1350 nm": 11}, "mean_interband_ε2_from_800_to_2500_nm": 8.4}, "ground_state": {"method": "r²SCAN", "program": "dft", "energy_above_hull_meV_per_atom": 0, "magnetic_order": "none"}, "notes_on_the_results": {"notes": ["The free electrons' plasma energy is 3.93 eV (4.4 across c and 2.9 along c). The plasmon is given for light polarised across c, where the crystal conducts best. That polarisation's ε₁ first rises through zero at 1.32 eV, but with an ε₂ of 5.2 that is too damped to count as a plasmon. The lowest zero that is sharp, or has little loss, is the plasmon at 12.79 eV. By axis, the lowest plasmons are: none under 8 eV (a zero at 1.32 eV is too damped) across c and 0.62 eV along c.", "Up to 8 eV, the mean ε₂ of the transitions between bands has local peaks of 21 at 1.0 eV, 18 at 2.6 eV and 14 at 3.6 eV. For light polarised across c, the ε₂ of the transitions between bands is already over 1 at 0.3 eV, the lowest energy that is looked at, so no onset is given. A clear window, in which it stays under 1 just above the plasmon, is looked for only where the plasmon lies under 5 eV.", "At 633 nm, by axis, ε is 13 + 9.9i across c and 3.0 + 3.3i along c. Depending on the polarisation, it reflects 39% across c and 17% along c, a contrast of 21 points by the unrounded values.", "Between 0.5 and 5 eV, a small sphere of it in water absorbs with its most prominent peak at 1.29 eV, where its cross-section for each volume is 17 μm² per μm³ and ε is −0.73 + 5.7i for the polarisation that absorbs most. By 5 eV that cross-section has risen further, to 64. The sphere's plasmon needs ε₁ near −3.5 and a small ε₂.", "From 0.66 eV to 0.78 eV the crystal is hyperbolic: ε₁ is negative for one polarisation and positive for another, and in both larger in size than ε₂. The loss matters least at 0.72 eV, where ε is −17 + 7.3i across c and 14 + 7.7i along c. Its lower end is set by the positive ε₁, and just beyond it ε is 3.8 + 4.6i along c. Its upper end is set by the negative ε₁, and just beyond it ε is −8.1 + 9.1i across c."]}, "run_times": {"this_property": ["r²SCAN single point with independent-particle optics (12 atoms, 363 k-points, 156 bands, k·p interpolation between the k-points): 2.1 min on 4 vCPUs (Intel Xeon)."]}}